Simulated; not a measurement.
{"formula": "MgRuSbO6", "space_group": "P4_2nm", "property": "relaxed structure and formation energy", "method": {"name": "r²SCAN", "program": "dft", "known_error": "On oxides and halides in our tests, it missed measured formation enthalpies by 0.07 eV per atom and volumes by 1% on average. Its competing phases and elements may have used one too. Put on one zero, their energies agreed within 0.13 meV per atom in nine of ten, but about one magnetic run in fifty ended in another state."}, "notes": ["A learned potential took the relaxation's first steps, and DFT finished it. No distortion of lower symmetry was looked for, except any that an order of spins or orbitals brings, so the crystal may be unstable against one.", "The values with spin–orbit coupling rest on a further run, with no atom moved and the spins started along c. All the others leave it out.", "The hull is built from a list of measured and predicted phases of these elements, in the same method. Most of those were relaxed by a learned potential and then loosely by DFT, which in a few left the potential's cell as it was.", "In our tests the cohesive energies of 22 transition metals missed by 0.4 eV per atom on average, and a compound carries its elements' errors in proportion.", "A label such as O1 counts that element's sites, in the structure's order.", "Our list of phases has no other structure of this formula, so none was compared.", "Its gap is called direct or indirect in the zone of the magnetic cell, which is twice as large as the crystal's primitive cell and folds its bands.", "The magnetic orders were compared without spin–orbit coupling, which is strong on Ru, and can change which is lowest.", "r²SCAN can choose the wrong magnetic order, or give one to a crystal that really has none."], "caution": "Some of these results are doubtful; see the notes after them.", "structure": {"cell": {"a": 4.647, "c": 9.152}, "sites": [["Mg", "2a", 0, 0, 0], ["Ru", "2a", 0, 0, 0.3308], ["Sb", "2a", 0, 0, 0.6684], ["O", "4c", 0.1878, 0.1878, 0.4971], ["O", "4c", 0.1969, 0.1969, 0.1738], ["O", "4c", 0.2012, 0.2012, 0.8288]], "relaxed_in": "r²SCAN", "before_relaxation": {"source": "a calculated one from the Alexandria database", "space_group": "P4_2nm", "cell": {"a": 4.676, "c": 9.363}, "sites": [["Mg", "2a", 0, 0, 0], ["Ru", "2a", 0, 0, 0.3326], ["Sb", "2a", 0, 0, 0.6666], ["O", "4c", 0.1896, 0.1896, 0.4939], ["O", "4c", 0.1957, 0.1957, 0.1702], ["O", "4c", 0.2038, 0.2038, 0.829]]}}, "values": {"formation_energy_eV_per_atom": -1.701, "energy_above_hull_meV_per_atom": 40, "cohesive_energy_eV_per_atom": 4.77, "band_gap_eV": 0.61, "gap_is_direct": false, "least_direct_gap_eV": 0.64, "density_g_per_cm3": 5.77, "volume_Å3_per_atom": 10.98, "magnetic_order": "antiferromagnetic", "kind_of_order_is_decided_in_this_method": true, "net_moment_μB_per_formula_unit": 0.0, "formation_energy_with_spin_orbit_eV_per_atom": -1.697, "band_gap_with_spin_orbit_eV": 0.6, "dimensions_of_bonding": 3, "is_polar": true, "nearest_neighbours_Å": {"Ru–O": 1.93, "Sb–O": 1.98, "Mg–O": 2.05}, "neighbours": {"Mg": "6 O at 2.05 Å [MgO₆ octahedron, angles 78 to 101°]", "Ru": "6 O (2 at 1.93 and 4 at 1.96 Å) [RuO₆ octahedron, angles 78 to 99°]", "Sb": "6 O (2 at 1.98, 2 at 1.99 and 2 at 2.00 Å) [SbO₆ octahedron, angles 76 to 100°]", "O1": "1 Ru at 1.96 Å, 1 Sb at 2.00 Å and 1 Mg at 2.05 Å", "O2": "1 Ru at 1.93 Å, 1 Sb at 1.99 Å and 1 Mg at 2.05 Å", "O3": "1 Ru at 1.96 Å, 1 Sb at 1.98 Å and 1 Mg at 2.05 Å"}, "shortest_distances_of_other_pairs_Å": {"Mg–Ru": 3.03, "Mg–Sb": 3.03, "Ru–Sb": 3.09}, "lowest_mixture_of_other_formulas": [{"formula": "MgRu2O6", "space_group": "P4_2/mnm", "share_of_atoms": 0.5, "formation_energy_eV_per_atom": -1.529, "structure_is_from": "OQMD"}, {"formula": "MgSb2O6", "space_group": "P4_2/mnm", "share_of_atoms": 0.5, "formation_energy_eV_per_atom": -1.954, "structure_is_from": "the Materials Project"}], "energy_above_that_mixture_meV_per_atom": 40}, "notes_on_the_results": {"notes": ["Through its 6 O, Mg shares edges with 1 Ru and 1 Sb, and corners with 4 Ru and 4 Sb. Through its 6 O, Ru shares edges with 1 Mg and 1 Sb, and corners with 4 Mg and 4 Sb. Through its 6 O, Sb shares edges with 1 Mg and 1 Ru, and corners with 4 Mg and 4 Ru.", "The formation energy is relative to hcp Mg, hcp Ru, rhombohedral Sb and O₂ molecules.", "Without a U, the gap in r²SCAN of a compound with moments on an open d shell can be several times too narrow."]}, "run_times": {"relaxation_and_ground_state": ["The learned potential PET-MAD, first guess at the structure, which DFT may not use (18 atoms): 11 s on 4 vCPUs (Intel Xeon).", "r²SCAN single point, 8 runs (18 atoms): from 14 s (100 k-points, light settings) to 38 s (200 k-points, spin-polarised) on 4 vCPUs (AMD EPYC), summing to 3.4 min.", "r²SCAN single point, 8 runs (spin-polarised): from 13 s (36 atoms, 75 k-points, light settings) to 39 s (36 atoms, 100 k-points) on 16 vCPUs (AMD EPYC), summing to 2.9 min.", "r²SCAN relaxation, 5 runs: from 13 s (18 atoms, 192 k-points, 3 steps) to 46 s (36 atoms, 75 k-points, spin-polarised, 5 steps) on 16 vCPUs, summing to 2.4 min.", "r²SCAN single point with band energies, 4 runs (36 atoms, spin-polarised): from 17 s (32 k-points, bands at 10 k-points) to 52 s (100 k-points, bands at 35 k-points) on 16 vCPUs (AMD EPYC), summing to 2.1 min.", "r²SCAN+SOC single point with band energies (36 atoms, 32 k-points, bands at 10 k-points): 3.1 min on 16 vCPUs (AMD EPYC).", "Together these used 3.1 vCPU-hours."]}}